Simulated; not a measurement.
{"formula": "RbNiRhCl6", "space_group": "P312", "property": "effective masses", "method": {"name": "r²SCAN+U+rVV10 without spin–orbit coupling or phonons, as the bare bands' conductivity masses, averaged over each edge's carriers at 300 K", "program": "The DFT code and BoltzTraP2 26.3.1"}, "notes": ["A carrier's mass is the harmonic mean over directions.", "The distance to the next band is the least at one k-point, among the states within 0.1 eV of the edge.", "A density-of-states mass is that of one band with both spins which would hold as many carriers.", "The moments are held in their order, which a real crystal may have lost at 300 K. Another order, even of nearly the same energy, can halve or double a heavy mass.", "These masses can depend strongly on the U, and with the same U two codes differed by a quarter in one of our tests. Real carriers in such a crystal may hop as small polarons, which are left out.", "Coordinates of k are in the reciprocal axes of the conventional cell.", "The remaining notes are on the crystal's structure and ground state.", "In our tests on five chlorides and bromides, the gap in r²SCAN with a U was up to 1.5 eV too narrow.", "r²SCAN+U+rVV10 can choose the wrong magnetic order, or give one to a crystal that really has none."], "caution": "Some of these results are doubtful; see the notes after them.", "values": {"electron_mass_mₑ": 10, "electron_masses_by_direction_mₑ": {"in the ab plane": 11, "along c": 10}, "electron_density_of_states_mass_mₑ": 13, "effective_density_of_conduction_states_at_300_K_per_cm3": 1.2e+21, "conduction_bottom_at": "near k = (0.33, 0.33, 0.24)", "distance_to_the_next_conduction_band_of_its_spin_eV": 0.01, "distance_to_the_conduction_bottom_of_the_other_spin_eV": 0.02, "hole_mass_mₑ": 10, "hole_masses_by_direction_mₑ": {"in the ab plane": 8.8, "along c": 13}, "hole_density_of_states_mass_mₑ": 12, "effective_density_of_valence_states_at_300_K_per_cm3": 1e+21, "valence_top_at": "M", "distance_to_the_next_valence_band_of_its_spin_eV": 0.0, "distance_to_the_valence_top_of_the_other_spin_eV": 0.0}, "structure": {"cell": {"a": 6.118, "c": 7.387}, "sites": [["Rb", "1a", 0, 0, 0], ["Ni", "1d", "1/3", "2/3", 0.5], ["Rh", "1f", "2/3", "1/3", 0.5], ["Cl", "6l", 0.3639, 0.0073, 0.3192]], "relaxed_in": "r²SCAN+U+rVV10 (U = 2.4 eV on Ni)", "starting_structure": "a calculated one from the Alexandria database"}, "ground_state": {"method": "r²SCAN+U+rVV10", "program": "dft", "energy_above_hull_meV_per_atom": 37, "magnetic_order": "ferromagnetic", "kind_of_order_is_decided_in_this_method": false}, "notes_on_the_results": {"notes": ["The conduction band comes within 0.02 eV of its bottom at a point near k = (0.24, 0.21, 0.36) too.", "The remaining notes are on the crystal's structure and ground state.", "The magnetic order is undecided, since the lowest states are too close to rank with confidence."], "on_the_method": {"known_error": "We have no test on magnets or on bands as narrow as its electrons' and holes', whose masses depend strongly on the functional and the U, and whose real carriers often hop as small polarons."}}, "run_times": {"this_property": ["r²SCAN+U+rVV10 single point with band energies, 5 runs (9 atoms, 192 k-points, spin-polarised): from 19 s (bands at 57 k-points) to 59 s (bands at 320 k-points) on 16 vCPUs (Intel Xeon), summing to 3.0 min.", "r²SCAN+U+rVV10 single point with band energies (9 atoms, 192 k-points, bands at 1 k-point, spin-polarised): 57 s on 4 vCPUs (Intel Xeon).", "BoltzTraP2, band interpolation and Boltzmann transport (9 atoms, 10 bands, 251 irreducible k-points): 7 s on 4 vCPUs (Intel Xeon).", "Together these used 53 vCPU-minutes."]}}